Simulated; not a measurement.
{"formula": "Pb2CeCrO6", "space_group": "P2_1/c", "property": "magnetic ground state among collinear orders", "method": {"name": "r²SCAN+U (U = 1 eV on Ce and 1 eV on Cr)", "program": "dft", "known_error": "On oxides and halides with a U in our tests, it told rightly whether a magnet has a net moment or is an antiferromagnet in 158 of 184, missed measured ordered moments by 0.3 μB on average, and gave an order to 10 of 11 that really have none."}, "notes": ["The moments are spins alone, and a site's is that within a sphere whose radius is about 0.4 of its atom's shortest bond.", "A label such as O1 counts that element's sites, in the structure's order.", "The values with spin–orbit coupling rest on a further run, with no atom moved and the spins started along c. All the others leave it out."], "caution": "Some of these results are doubtful; see the notes after them.", "structure": {"cell": {"a": 5.828, "b": 5.695, "c": 9.984, "beta": 122.52}, "sites": [["Pb", "4e", 0.2951, 0.039, 0.7615], ["Ce", "2a", 0, 0, 0], ["Cr", "2d", 0.5, 0, 0.5], ["O", "4e", 0.2264, 0.1915, 0.4901], ["O", "4e", 0.3088, 0.7224, 0.4924], ["O", "4e", 0.3168, 0.0173, 0.2644]], "relaxed_in": "r²SCAN+U (U = 1 eV on Ce and 1 eV on Cr)", "starting_structure": "a calculated one from the Alexandria database"}, "values": {"magnetic_order": "ferromagnetic", "kind_of_order_is_decided_in_this_method": false, "net_moment_μB_per_formula_unit": 2.0, "magnetisation_T": 0.17, "site_moments_μB": {"Ce": 0.03, "Cr": 1.72, "O1": -0.05, "O2": -0.03}, "with_spin_orbit": {"sizes_of_spin_moments_μB": {"Cr": 1.72}, "net_spin_moment_μB_per_formula_unit": 2.0}, "without_it_on_the_same_k_points": {"sizes_of_spin_moments_μB": {"Cr": 1.72}, "net_spin_moment_μB_per_formula_unit": 2.0}, "list_of_orders": [{"order": "spins opposed in none of the Cr–Cr pairs at 5.70 Å, all at 5.75 Å and all at 5.83 Å", "energy_meV_per_magnetic_atom": -0.3}, {"order": "parallel spins", "energy_meV_per_magnetic_atom": 0}, {"order": "spins opposed in all of the Cr–Cr pairs at 5.70 Å, half at 5.75 Å and none at 5.83 Å", "energy_meV_per_magnetic_atom": 0.8}, {"order": "spins opposed in all of the Cr–Cr pairs at 5.70 Å, half at 5.75 Å and all at 5.83 Å", "energy_meV_per_magnetic_atom": 0.9}]}, "ground_state": {"method": "r²SCAN+U", "program": "dft", "energy_above_hull_meV_per_atom": 163}, "notes_on_the_results": {"notes": ["By their coarse meshes of k-points, the list's energies can be several meV off.", "The magnetic order is undecided, since the lowest states are too close to rank with confidence. One of them has opposed spins and no net moment, and the values are for another.", "No state is clearly lower than this one, of those found from 14 collinear starts. The list's distances and energies, per Cr, are from rougher runs with fewer k-points, on the structure relaxed from parallel spins. With the full k-points, and relaxed only where that promised a gain, the best other state lies 0.1 meV per Cr lower. That is so slight that parallel spins are shown by convention. The gap depends on the order: in r²SCAN+U and on the same k-points, another state, with opposed spins and no net moment, has a gap of 0.41 eV. The list leaves out further states, from +1.0 up.", "The electrons with a U may settle in several states, and this is the lowest that a search found in this cell.", "In our tests on oxides of tetravalent or pentavalent Cr, so narrow a gap in r²SCAN with a U was typically a quarter of HSE06's. So it may be several times too narrow, though the only one that we could set against measurement was too wide."]}}